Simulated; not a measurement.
{"formula": "IrPdPt", "space_group": "C2/m", "property": "Bader charges", "method": {"name": "r²SCAN, with Bader's analysis of the density", "program": "our DFT code", "known_error": "In our tests on over 100 crystals, our DFT code's and VASP's mean charges of an element differed by 0.01 e in the median, and by about 0.3 e at most, in perchlorates, where our DFT code's match a calculation with all the electrons."}, "notes": ["A Bader charge is not an oxidation state: in a salt it's usually smaller, and in an alloy it also counts how the atoms share the space.", "Our own script averages the atoms' charges, and gives any maximum of the density on a bond between two like atoms of a non-metal or metalloid to those atoms.", "Electrons between the atoms, as in an electride, count as an atom's unless the density has a maximum there.", "The values leave out spin–orbit coupling."], "structure": {"cell": {"a": 8.688, "b": 3.899, "c": 5.512, "beta": 108.63}, "sites": [["Ir", "4i", 0.1644, 0, 0.0721], ["Pd", "4i", 0.1679, 0, 0.5815], ["Pt", "4i", 0.4979, 0, 0.2456]], "relaxed_in": "r²SCAN", "starting_structure": "a calculated one from the Alexandria database"}, "values": {"mean_charges_e": {"Ir": 0.07, "Pd": 0.08, "Pt": -0.15}, "mean_basin_volumes_Å3": {"Ir": 15.1, "Pd": 13.6, "Pt": 15.5}}, "ground_state": {"method": "r²SCAN", "program": "our DFT code", "energy_above_hull_meV_per_atom": 93, "magnetic_order": "none"}, "run_times": {"this_property": ["Our DFT code, r²SCAN single point with Bader charges (6 atoms, 972 k-points): 18 s on 4 vCPUs (AMD EPYC)."]}}